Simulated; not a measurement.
{"formula": "K3Ba2NpS6", "space_group": "C2/m", "property": "relaxed structure and formation energy", "method": {"name": "r²SCAN+rVV10", "program": "dft", "known_error": "On compounds of Pa to Cm in our tests, with or without rVV10, it missed over 50 measured formation enthalpies by 0.07 to 0.08 eV per atom and 147 volumes by 2.2% on average."}, "notes": ["A learned potential took the relaxation's first steps, and DFT finished it. No distortion of lower symmetry was looked for, except any that an order of spins or orbitals brings, so the crystal may be unstable against one.", "The values with spin–orbit coupling rest on a further run, with no atom moved and the spins started along c. All the others leave it out. With Pa to Cm we haven't tested the coupling's effect on the formation energy against measurement, and it can differ much between functionals and between programs.", "The hull is built from a list of measured and predicted phases of these elements, in the same method. Most of those were relaxed by a learned potential and then loosely by DFT, which in a few left the potential's cell as it was.", "In our tests the cohesive energies of Th to Cm missed by up to 1 eV per atom.", "A label such as K1 counts that element's sites, in the structure's order.", "The formation energy is relative to bcc K, bcc Ba, α-Np and orthorhombic S₈.", "Our list of phases has no other structure of this formula, so none was compared.", "A partly filled 5f shell has several states in r²SCAN, and a calculation can end in one that is up to 0.1 eV per atom above the lowest, with another gap and another ranking of the magnetic orders.", "The moments on neptunium are the spins alone, without the orbital moment, which opposes the spin and is usually as large or larger. The real moments on neptunium, and their order, may be quite different, or they may vanish.", "Neptunium has no stable isotope, so this crystal is radioactive.", "r²SCAN+rVV10 can choose the wrong magnetic order, or give one to a crystal that really has none."], "caution": "Some of these results are doubtful; see the notes after them.", "values": {"formation_energy_eV_per_atom": -1.856, "energy_above_hull_meV_per_atom": 31, "cohesive_energy_eV_per_atom": 4.41, "band_gap_eV": 0.81, "gap_is_direct": true, "least_direct_gap_eV": 0.81, "density_g_per_cm3": 3.81, "volume_Å3_per_atom": 29.85, "magnetic_order": "antiferromagnetic", "kind_of_order_is_decided_in_this_method": false, "net_moment_μB_per_formula_unit": 0.0, "formation_energy_with_spin_orbit_eV_per_atom": -1.865, "band_gap_with_spin_orbit_eV": 0.81, "dimensions_of_bonding": 3, "is_polar": false, "nearest_neighbours_Å": {"Np–S": 2.63, "Ba–S": 3.12, "K–S": 3.13}, "neighbours": {"K1": "6 S (4 at 3.13 and 2 at 3.60 Å) [KS₆ octahedron, uneven bonds, angles 74 to 106°]", "K2": "6 S (2 at 3.15, 2 at 3.18 and 2 at 3.48 Å) [KS₆ octahedron, uneven bonds, angles 72 to 99°]", "Ba": "6 S (2 at 3.12 and 4 at 3.13 Å) [BaS₆ octahedron, angles 74 to 98°]", "Np": "6 S (2 at 2.63 and 4 at 2.67 Å) [NpS₆ octahedron]", "S1": "1 Np at 2.63 Å, 2 Ba at 3.13 Å and 3 K (2 at 3.18 and 1 at 3.60 Å)", "S2": "1 Np at 2.67 Å, 2 Ba at 3.12 and 3.13 Å and 3 K (1 at 3.13, 1 at 3.15 and 1 at 3.48 Å)"}, "lowest_mixture_of_other_formulas": [{"formula": "K2NpS3", "space_group": "C2/m", "share_of_atoms": 0.5, "formation_energy_eV_per_atom": -1.769, "structure_is_from": "Alexandria"}, {"formula": "BaS", "space_group": "Fm-3m", "share_of_atoms": 0.333, "formation_energy_eV_per_atom": -2.448, "structure_is_from": "the Materials Project"}, {"formula": "K2S2", "space_group": "P-62m", "share_of_atoms": 0.167, "formation_energy_eV_per_atom": -1.119, "structure_is_from": "the Materials Project"}], "energy_above_that_mixture_meV_per_atom": 31}, "structure": {"cell": {"a": 7.585, "b": 13.115, "c": 7.646, "beta": 109.63}, "sites": [["K", "2a", 0, 0, 0], ["K", "4g", 0, 0.3293, 0], ["Ba", "4h", 0, 0.1671, 0.5], ["Np", "2d", 0, 0.5, 0.5], ["S", "4i", 0.2882, 0, 0.71], ["S", "8j", 0.2163, 0.356, 0.7153]], "relaxed_in": "r²SCAN+rVV10", "before_relaxation": {"source": "a calculated one from the Alexandria database", "space_group": "C2/m", "cell": {"a": 7.664, "b": 13.274, "c": 7.775, "beta": 109.51}, "sites": [["K", "2a", 0, 0, 0], ["K", "4g", 0, 0.3351, 0], ["Ba", "4h", 0, 0.1671, 0.5], ["Np", "2d", 0, 0.5, 0.5], ["S", "4i", 0.2853, 0, 0.7048], ["S", "8j", 0.213, 0.3574, 0.7107]]}}, "notes_on_the_results": {"notes": ["Through its 6 S, Ba shares edges with 3 Ba and 3 Np. Through its 6 S, Np shares edges with 6 Ba. That count leaves out K.", "The magnetic order is undecided, since the lowest states are too close to rank with confidence. The spins lie 7.6 Å or more apart and hardly couple, so they would be paramagnetic at all but the lowest temperatures.", "The gap depends on the order: in r²SCAN+rVV10 and on the same k-points, another state, with a net moment of 2.0 μB per formula unit, has a gap that is 0.14 eV narrower.", "Its gap is called direct or indirect in the zone of the magnetic cell, which is twice as large as the crystal's primitive cell and folds its bands. r²SCAN puts the filled 5f levels of neptunium too high and the empty ones too low, so the real gap may be much wider than r²SCAN's."]}, "run_times": {"relaxation_and_ground_state": ["The learned potential PET-OMat, first guess at the structure, which DFT may not use (12 atoms): 13 s on 4 vCPUs (AMD EPYC).", "r²SCAN+rVV10 single point, 5 runs (12 atoms): from 18 s (32 k-points, light settings) to 1.8 min (3×3×3 k-mesh, spin-polarised) on 4 vCPUs (Intel Xeon), summing to 6.8 min.", "r²SCAN+rVV10 single point, 11 runs (spin-polarised): from 16 s (12 atoms, 42 k-points, light settings) to 2.2 min (24 atoms, 75 k-points) on 16 vCPUs, summing to 8.9 min.", "r²SCAN+rVV10 relaxation (12 atoms, 60 k-points, spin-polarised, 7 steps): 2.7 min on 16 vCPUs (AMD EPYC).", "r²SCAN+rVV10 single point with band energies, 3 runs (24 atoms, spin-polarised): from 74 s (24 k-points, bands at 9 k-points) to 6.6 min (75 k-points, bands at 57 k-points) on 16 vCPUs, summing to 9.6 min.", "r²SCAN+rVV10+SOC single point with band energies (24 atoms, 24 k-points, bands at 9 k-points): 4.2 min on 16 vCPUs (AMD EPYC).", "Together these used 7.2 vCPU-hours."]}}